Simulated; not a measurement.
{"formula": "NaAtO2F2", "space_group": "Cmcm", "property": "relaxed structure and formation energy", "method": {"name": "r²SCAN", "program": "our DFT code", "known_error": "On oxides and halides in our tests, it missed measured formation enthalpies by 0.07 eV per atom and volumes by 1% on average."}, "notes": ["A learned potential took the relaxation's first steps, and DFT finished it. No distortion of lower symmetry was looked for, except any that an order of spins or orbitals brings, so the crystal may be unstable against one.", "The values with spin–orbit coupling rest on a further run, with no atom moved. All the others leave it out. In our tests on six compounds, our DFT code and VASP differed by 0.01 eV per atom on average in the coupling's effect on the formation energy.", "The hull is built from a list of measured and predicted phases of these elements, in the same method. Most of those were relaxed by a learned potential and then loosely by DFT, which in a few left the potential's cell as it was.", "Our list of phases has no other structure of this formula, so none was compared.", "Nearly all the compounds of At from which the hull is built are copies of like elements' compounds, so a missing competing phase is likelier than usual.", "Spin–orbit coupling, left out unless a result names it, is strong in At. In our r²SCAN tests it raised four astatides' formation energies by 0.2 eV per At atom, lowered KAtF₄'s by as much, and narrowed the astatides' gaps by up to 0.9 eV.", "Astatine has no stable isotope, so this crystal is radioactive.", "The gap in r²SCAN is typically 20 to 30% too narrow, by our tests.", "With spin–orbit coupling a gap in r²SCAN is usually too narrow, so it needn't be nearer the real one than the gap without."], "values": {"formation_energy_eV_per_atom": -1.539, "energy_above_hull_meV_per_atom": 0, "band_gap_eV": 4.19, "gap_is_direct": false, "least_direct_gap_eV": 4.4, "density_g_per_cm3": 5.38, "volume_Å3_per_atom": 15.58, "magnetic_order": "none", "formation_energy_with_spin_orbit_eV_per_atom": -1.445, "band_gap_with_spin_orbit_eV": 3.65, "least_direct_gap_with_spin_orbit_eV": 3.87, "dimensions_of_bonding": 3, "is_polar": false, "nearest_neighbours_Å": {"At–O": 1.92, "At–F": 2.12, "Na–O": 2.31}, "neighbours": {"Na": "2 O at 2.31 Å and 4 F at 2.32 Å [NaO₂F₄ octahedron, angles 79 to 101°]", "At": "4 O (2 at 1.92 and 2 at 2.57 Å) and 2 F at 2.12 Å", "O": "2 At at 1.92 and 2.57 Å and 1 Na at 2.31 Å", "F": "1 At at 2.12 Å and 2 Na at 2.32 Å"}, "shortest_distances_of_other_pairs_Å": {"Na–Na": 3.57}, "lowest_mixture_of_other_formulas": [{"formula": "At2O5", "space_group": "P2_1/c", "share_of_atoms": 0.467, "formation_energy_eV_per_atom": -0.33, "structure_is_by_analogy": true}, {"formula": "NaF", "space_group": "Fm-3m", "share_of_atoms": 0.333, "formation_energy_eV_per_atom": -2.951, "structure_is_from": "the Materials Project"}, {"formula": "AtF5", "space_group": "C2/c", "share_of_atoms": 0.2, "formation_energy_eV_per_atom": -1.81, "structure_is_by_analogy": true}], "energy_above_that_mixture_meV_per_atom": -39}, "structure": {"cell": {"a": 7.19, "b": 7.287, "c": 7.139}, "sites": [["Na", "4a", 0, 0, 0], ["At", "4c", 0, 0.4871, 0.25], ["O", "8f", 0, 0.3141, 0.0477], ["F", "8g", 0.2057, 0.979, 0.25]], "relaxed_in": "r²SCAN", "before_relaxation": {"source": "a guess, made by putting other elements into another crystal's structure, with its cell estimated from like compounds, by learned potentials and a fit to DFT's volumes", "space_group": "Cmcm", "cell": {"a": 7.123, "b": 7.272, "c": 7.255}, "sites": [["Na", "4a", 0, 0, 0], ["At", "4c", 0, 0.4845, 0.25], ["O", "8f", 0, 0.3135, 0.045], ["F", "8g", 0.1991, 0.9687, 0.25]]}}, "notes_on_the_results": {"notes": ["Through its 2 O and 4 F, Na shares edges with 2 Na, and corners with 8 At. Through its 4 O and 2 F, At shares edges with 2 At, and corners with 8 Na.", "The formation energy is relative to bcc Na, solid At₂ (a calculated form, as the solid has never been made), O₂ molecules and F₂ molecules.", "The relaxed crystal is itself among the listed phases, one built by analogy with a form of NaIO₂F₂.", "No moments survive from a start with parallel spins.", "The band gap is indirect, from the zone-boundary point k = (0.5, 0.5, 0.5) to a point near k = (0.58, 0, 0). The least direct gap lies at a point near k = (0.59, 0, 0). Here k is in the reciprocal axes of the conventional cell."]}, "run_times": {"relaxation_and_ground_state": ["The learned potential PET-MAD, first guess at the structure, which DFT may not use (12 atoms): 11 s on 4 vCPUs (Intel Xeon).", "Our DFT code, r²SCAN single point, 3 runs (12 atoms): from 7 s (32 k-points) to 41 s (72 k-points, spin-polarised) on 4 vCPUs (Intel Xeon), summing to 69 s.", "Our DFT code, r²SCAN relaxation (12 atoms, 72 k-points, 12 steps): 92 s on 4 vCPUs (Intel Xeon).", "Our DFT code, r²SCAN single point with band energies, 3 runs (12 atoms, 72 k-points): from 13 s (bands at 14 k-points) to 20 s (bands at 57 k-points) on 4 vCPUs (Intel Xeon), summing to 48 s.", "Our DFT code, r²SCAN+SOC single point with band energies, 2 runs (12 atoms, 32 k-points): 23 s (bands at 13 k-points) and 3.4 min (with a search for the band edges over many further k-points) on 16 vCPUs (Intel Xeon).", "Together these used 75 vCPU-minutes."]}}